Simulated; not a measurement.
{"material": "amorphous HfMgO₃ on Ge₇Sn", "family": "amorphous insulators on silicon, germanium and other cubic channels", "design": {"channel": "Ge7Sn", "host": "Mg", "guest": "Hf", "share": 0.5, "nitrogen": 0}, "what": "band alignment of amorphous HfMgO₃ and Ge₇Sn(001), as the mean of 10 stacks", "method": "A stack is periodic, with two abrupt interfaces on Ge₇Sn(001), and has no native oxide, interlayer, hydrogen or fixed charge. The insulator has just enough extra anions to take the electrons of the faces' cut bonds. The channel is an unstrained, ordered cell of eight atoms, and not a random alloy. The insulator was melted and quenched between the faces by the learned potential PET-MAD, with every mass set to 25 u, under restraints that keep the channel whole, its back bonds free of anions, the anions apart and the film unpolarised. Then r²SCAN relaxed it for up to about eight steps at one k-point, with the channel's inner planes held, and lined up the two sides by the potentials at their atoms. The insulator's edges are medians over 6 cells of the glass alone, which PET-MAD quenched and r²SCAN relaxed. They are from PBE0 with 1/ε∞ of exact exchange, in one snapshot of PET-MAD's zero-point and 300 K vibrations. The channel's edges are HSE06's at r²SCAN's lattice, with the valence edge raised as spin–orbit coupling raises r²SCAN's. The code is our DFT code, but for the channel's lattice and spin–orbit shift and the glass's ε∞, which are VASP's. The optical permittivity is from r²SCAN in VASP.", "check_against_measurements": {"summary": "This method failed its check, against internal photoemission from one group on 12 channels and photoemission from seven groups on silicon. Between channels, a change in the insulator's conduction edge over the channel's valence edge was 0.68 eV off (root mean square), where 0.5 was allowed and predicting no change gives 0.70. A change of insulator was 0.69 eV off for electrons, against 0.64, and 0.87 for holes, against 0.92. Without silica, both were about twice as far off as predicting no change. Against internal photoemission, the conduction edges of insulators other than silica lay 0.5 eV too low on silicon, on average, and 0.5 eV too high on germanium. Barriers for holes were 0.7 eV too high on average, and Al₂O₃'s and HfO₂'s on silicon 0.9 to 2.3 eV too high. Nine of the alloy channels weren't compared, SiGe among them. The channel's gap, which the barrier for electrons subtracts, is unchecked, as are the density, the permittivity and the bonds.", "properties": {}}, "caveats": ["The potential feels no long-range field, and it sets where the ions near the interface end up, and so the interface's dipole. Melting eight pairs again in r²SCAN moved their mean barriers by up to 0.7 eV, and the standard errors leave that out.", "A stack has a gap if r²SCAN gives it over 0.3 eV at its one k-point. The others are averaged in, and the mean is unsound if they are the majority.", "By our own rule, a cell is partly crystallised if its cations' strongest Bragg peak is over half a perfect crystal's. Glassy ones have 0.15 to 0.4 of it, and some lie between.", "The hybrid's gaps of these glasses can miss those of real films by about 2 eV either way. Silica's is 9.9 eV against a measured 8.9 (Afanas'ev and Stesmans, 2000)."], "caution": "Some of these results are doubtful; see the notes after them.", "percent_of_stacks_with_a_gap": 80.0, "channel_gap_ev": 0.019, "values": {"electron_barrier_ev": 3.295, "hole_barrier_ev": 2.852, "insulator_gap_ev": 6.166, "density_g_cm3": 6.857, "optical_permittivity": 3.622}, "standard_errors_of_sampling": {"electron_barrier_ev": 0.13, "hole_barrier_ev": 0.128, "insulator_gap_ev": 0.046, "density_g_cm3": 0.047, "optical_permittivity": 0.016}, "standard_deviation_between_stacks_ev": 0.385, "with_the_glass_edges_from": {"r2scan": {"electron_barrier_ev": 2.748, "hole_barrier_ev": 1.744}, "hse06": {"electron_barrier_ev": 3.011, "hole_barrier_ev": 2.492}, "dielectric_dependent_pbe0_at_rest": {"electron_barrier_ev": 3.447, "hole_barrier_ev": 3.055}}, "partly_crystallised_but_counted_with_the_rest": {"stacks": "0 of 10", "cells_of_the_glass": "0 of 6"}, "definitions": "The barrier for holes is the channel's valence edge less the insulator's, and that for electrons is the insulator's conduction edge less the channel's. By our own rule, the glass's valence edge passes over one filled level for every 20 anions, which in oxides usually puts it 0.2 to 0.7 eV under the highest, and with nitrogen can put it further. Its conduction edge passes over up to as many empty levels that are spread over fewer than ten atoms.", "notes_on_the_results": {"caveats": ["The channel has next to no gap in this calculation, and any that the real one has would lower the barrier for electrons."]}, "run_times": ["r²SCAN and HSE06 on the channel's crystal in our DFT code (8 atoms): 55 s on 16 vCPUs (Intel Xeon).", "melt, quench and vibrations of the glass with PET-MAD, 6 runs (110 atoms): 1,648 to 2,528 s each on 4 vCPUs (AMD EPYC).", "r²SCAN relaxation of the glass in our DFT code, 6 runs (110 atoms): 123 to 495 s each on 16 vCPUs (AMD EPYC, Intel Xeon).", "levels of the glass in our DFT code, once with HSE06 and twice with dielectric-dependent PBE0, 6 runs (110 atoms): 381 to 506 s each on 16 vCPUs (AMD EPYC).", "melt and quench of the insulator on the channel with PET-MAD, 10 runs (244 atoms): 946 to 1,905 s each on 16 vCPUs (AMD EPYC, Intel Xeon).", "r²SCAN relaxation of the stack in our DFT code, 10 runs (244 atoms): 389 to 676 s each on 16 vCPUs (AMD EPYC, Intel Xeon)."]}